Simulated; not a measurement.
{"formula": "FrBi(SO4)2", "space_group": "R-3", "property": "spin–orbit splittings at the band edges", "method": {"name": "r²SCAN with spin–orbit coupling", "program": "dft", "known_error": "In our tests on 11 semiconductors with no atom heavier than tellurium, r²SCAN's split-off energies were typically 5% under the measured ones (in Carrier and Wei, arXiv:cond-mat/0403409), while its gaps are usually too narrow, and its spin splittings have had only one test against measurement (Sakano et al., arXiv:1205.3005)."}, "notes": ["The bands, and so the gap, were made self-consistent with spin–orbit coupling, with no atom moved.", "The crystal has an inversion, which with time reversal keeps every level twofold, so no band's spins are split.", "Coordinates of k are in the reciprocal axes of the conventional cell.", "The remaining notes are on the crystal's structure and ground state.", "Nearly all the compounds of Fr from which the hull is built are copies of like elements' compounds, so a missing competing phase is likelier than usual.", "With spin–orbit coupling a gap in r²SCAN is usually too narrow, so it needn't be nearer the real one than the gap without."], "values": {"r²SCAN_gap_without_the_coupling_eV": 5.0, "r²SCAN_gap_with_the_coupling_eV": 3.74, "valence_top_at": "near k = (0.05, 0.24, 0.41)", "conduction_bottom_at": "zone-boundary point k = (0, 0, 1.5)", "valence_spin_splitting_meV": 0, "valence_spin_splitting_coefficient_α_eV_Å": 0, "conduction_spin_splitting_meV": 0, "conduction_spin_splitting_coefficient_α_eV_Å": 0}, "structure": {"cell": {"a": 5.191, "c": 27.11}, "sites": [["Fr", "3a", 0, 0, 0], ["Bi", "3b", 0, 0, 0.5], ["S", "6c", 0, 0, 0.2371], ["O", "6c", 0, 0, 0.2906], ["O", "18f", 0.003, 0.2715, 0.218]], "relaxed_in": "r²SCAN", "starting_structure": "a guess, made by putting other elements into another crystal's structure, with its cell estimated from like compounds, by learned potentials and a fit to DFT's volumes"}, "ground_state": {"method": "r²SCAN", "program": "dft", "energy_above_hull_meV_per_atom": 0, "magnetic_order": "none"}, "notes_on_the_results": {"notes": ["Without the coupling, the conduction edge at the zone-boundary point k = (0, 0, 1.5) has three levels within 375 meV. With it, the second pair of levels there lies 1.82 eV higher than the first, and the third 2.29 eV higher. The closest fit to one threefold level has a split-off energy of 2.03 eV. That doesn't count as a value, since levels so far apart may be unrelated, and fit by chance.", "Without the coupling, the valence edge isn't a threefold level that lies clear of the other bands, so it gets no split-off energy.", "The remaining notes are on the crystal's structure and ground state.", "Without spin–orbit coupling, a wide gap in r²SCAN of an oxide of Bi is typically within about 10% of the measured edge of absorption."]}, "run_times": {"this_property": ["r²SCAN+SOC single point with band energies (12 atoms, 49 k-points, with a search for the band edges over many further k-points): 3.5 min on 16 vCPUs (Intel Xeon)."]}}